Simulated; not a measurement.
{"material": "amorphous SiO₂/largely crystalline HfO₂ with an oxide layer of 75% Nb and 25% Ga", "family": "dipole layers between amorphous silica and largely crystalline hafnia", "design": {"dopant": "Ga", "codopant": "Nb", "share": 75}, "added_cations_1e14_per_cm2": {"Ga": 1.81, "Nb": 5.44}, "method": "Learned potentials made this structure. NEP89 quenched the two films, and PET-MAD relaxed them, and then, with every mass set to 25 u, melted the middle of the stack at 5000 K, held it at 3200 K for 4.5 ps, cooled it to 1400 K in 9 ps and then to 100 K, and relaxed it. r²SCAN at 500 eV (PAW, Γ point, dipole correction) then relaxed it for up to 12 steps, towards 0.12 eV/Å. Atoms tagged 0 stayed where the potentials put them, and those tagged 2 moved as one body. The undoped stacks' and crystalline oxides' values were calculated beforehand in the DFT code, with the same PAW files. A threshold shift is the vacuum step of a blank, which is the same stack with a layer of HfO₂, less this stack's.", "check_against_measurements": "This method missed its check: for six elements, differences between mean shifts were 0.32 V off, where 0.25 was allowed and predicting no change gives 0.44. That supports a large change's direction, and not its size. The other quantities are unchecked. No measured shift was compared for Ga. No measured shift was compared for Nb.", "limits": "There is no silicon channel, gate metal or fixed charge, and the layer was put at the interface by hand. The potentials have no explicit long-range electrostatics. PET-MAD's energies favour large dipoles more than r²SCAN's do, so it probably exaggerates differences between layers. The slab's free faces can set its gap. The melt's height is fixed by an assumed volume for each oxide, which the added thickness mostly repeats.", "note": "This is one small glass. Its step scatters from glass to glass by 0.6 to 1.2 V, depending on the layer, so only the mean of many is a prediction. A state's shares are as the DFT code divides it among the atoms, and another division would give other shares.", "zero_of_the_shifts": "The blank only adds HfO₂ to HfO₂, which should shift nothing, yet its vacuum step lies 0.26 ± 0.05 V from that of the stack with no layer, for an unknown cause. So the zero of these shifts is unsure by about that much, and those from the blank were mostly more negative than the measured ones. This layer's mean shift is negative from the blank and positive from the stack with no layer, so the calculation doesn't show which way it moves a threshold.", "threshold_shift_of_all_cells_V": {"mean": -0.053, "standard_error": 0.064, "cells": 125, "mean_from_the_stack_with_no_layer": 0.201}, "r2SCAN": {"vacuum_step_hafnia_less_silica_eV": -2.462, "slab_gap_eV": 2.903, "highest_filled_state_shares": {"O": 0.96, "Si": 0.01, "Hf": 0.0, "Nb": 0.02, "Ga": 0.01}, "lowest_empty_state_shares": {"O": 0.3, "Si": 0.0, "Hf": 0.05, "Nb": 0.65, "Ga": 0.0}, "threshold_shift_V": 0.459, "largest_force_left_eV_per_angstrom": 0.075, "dopants": {"Ga": {"effective_coordination_number": 3.88, "oxygen_bond_angstrom": 1.841, "share_of_its_oxygens_on_Si": 0.5, "share_of_its_oxygens_on_Hf": 0.5}, "Nb": {"effective_coordination_number": 4.62, "oxygen_bond_angstrom": 1.927, "share_of_its_oxygens_on_Si": 0.53, "share_of_its_oxygens_on_Hf": 0.37}}, "Si_O_Si_bridges": 37, "oxygens_on_one_Si": 22, "O_O_bonds": 0}, "structure_from_the_learned_potentials": {"cell_angstrom": [10.5, 10.5, 30.0], "elements": "O O Si O Si Si Si O O O O Si O O O O O O O Si O Si O Si O Si Si O O Si O Si O O O O O Si O O Si O Si Si O O Si O O O O Si Si O O O Si O Si O O O O O O O O Si O Si Si O Hf O O Hf O Hf O O Hf O Hf O O O O O Hf Hf O O Hf O O O O Hf O O Hf O O O O O O O Hf Hf O O O O Hf O Hf O Hf Hf O O Hf Hf Hf O O Hf O O Hf O Hf O O O O Hf O Hf O O O O O O O O Nb O Ga O O O O O O Nb O Nb O O O Nb Ga O Nb O Nb O", "tags": "01110001101101101001010101101101101111000100010111111011000110001001110122111111122221211221121121211211112212212122222112221121222221112211212111111111111111111111111111", "positions_angstrom": [[1.367, 3.552, 9.157], [8.666, 1.737, 12.418], [6.966, 4.689, 9.702], [2.068, 2.238, 11.296], [2.68, 0.043, 7.362], [1.785, 3.06, 7.661], [7.221, 2.867, 6.046], [4.621, 9.279, 13.489], [8.991, 10.04, 11.025], [1.906, 1.447, 7.594], [7.583, 7.877, 10.765], [1.424, 7.272, 14.502], [5.672, 4.278, 8.749], [1.032, 10.117, 11.669], [6.306, 9.99, 11.557], [3.459, 10.0, 8.708], [3.628, 2.946, 13.14], [0.466, 3.497, 6.736], [2.461, 7.602, 8.688], [9.513, 1.568, 13.795], [6.526, 1.433, 5.645], [2.688, 8.4, 17.666], [8.234, 2.994, 7.398], [7.542, 9.47, 10.663], [9.153, 5.465, 6.668], [7.356, 6.666, 11.796], [8.075, 0.4, 16.131], [6.089, 9.77, 6.879], [4.588, 1.071, 14.875], [4.733, 9.708, 11.914], [8.081, 5.749, 8.986], [10.473, 10.373, 10.495], [0.771, 6.16, 13.501], [5.876, 3.805, 6.259], [10.483, 1.448, 10.042], [0.508, 7.612, 15.83], [6.481, 5.573, 10.967], [0.826, 2.784, 10.48], [10.291, 7.312, 7.981], [7.688, 7.738, 7.456], [4.943, 3.433, 7.569], [1.208, 9.086, 17.951], [8.811, 6.591, 7.789], [9.366, 3.856, 6.516], [3.839, 0.305, 6.214], [4.016, 8.635, 10.864], [5.399, 0.698, 6.611], [0.062, 3.926, 11.408], [8.248, 4.104, 13.068], [6.524, 7.061, 13.076], [2.753, 3.393, 15.59], [8.578, 5.355, 16.092], [7.582, 2.938, 12.154], [5.242, 8.067, 8.669], [7.492, 3.338, 10.555], [9.874, 4.832, 15.243], [3.756, 8.474, 9.24], [8.5, 3.417, 5.126], [6.584, 8.789, 8.046], [4.03, 0.646, 11.717], [4.736, 6.773, 20.604], [1.533, 9.385, 7.065], [3.312, 3.668, 7.359], [7.314, 9.8, 9.095], [6.048, 2.882, 16.103], [0.505, 9.265, 9.458], [5.182, 1.82, 7.801], [1.143, 10.135, 13.261], [8.538, 1.535, 15.082], [3.006, 1.652, 12.455], [1.046, 8.33, 8.244], [2.208, 0.789, 13.595], [8.4, 9.634, 23.339], [4.902, 0.569, 24.867], [6.627, 9.238, 19.283], [1.432, 0.162, 19.465], [9.146, 9.688, 16.482], [5.114, 5.177, 19.33], [8.401, 9.341, 21.228], [4.856, 9.313, 21.174], [10.185, 2.633, 20.79], [10.148, 5.502, 23.058], [1.396, 4.383, 23.343], [3.15, 0.246, 23.055], [3.149, 5.493, 23.049], [10.143, 6.546, 18.958], [10.15, 0.251, 23.047], [4.701, 4.874, 14.741], [1.348, 5.222, 19.23], [6.65, 6.969, 24.44], [1.398, 0.568, 24.868], [0.547, 1.974, 16.815], [3.322, 5.258, 16.296], [1.396, 3.01, 24.818], [6.24, 2.61, 12.996], [10.21, 3.976, 19.309], [4.895, 3.011, 24.821], [8.494, 5.249, 19.481], [3.148, 2.967, 22.861], [4.999, 0.012, 17.546], [6.559, 2.605, 20.862], [8.397, 5.822, 24.874], [1.352, 4.759, 17.177], [2.664, 6.807, 17.962], [1.52, 6.815, 20.629], [3.138, 1.164, 19.196], [10.149, 8.224, 22.861], [6.649, 8.223, 22.857], [6.669, 7.885, 20.709], [10.15, 6.972, 24.446], [4.899, 5.82, 24.863], [3.38, 9.038, 19.073], [10.15, 2.975, 22.86], [8.359, 4.109, 21.171], [3.15, 6.966, 24.436], [3.149, 8.219, 22.852], [10.151, 1.718, 24.441], [6.651, 0.25, 23.05], [6.65, 1.716, 24.445], [3.143, 2.737, 20.744], [8.379, 1.576, 21.011], [8.401, 0.568, 24.867], [1.399, 9.633, 23.339], [3.15, 1.716, 24.446], [10.123, 7.89, 20.684], [6.801, 6.368, 19.282], [8.399, 8.263, 24.813], [3.184, 7.962, 20.828], [4.899, 8.261, 24.811], [8.401, 3.01, 24.815], [4.899, 4.378, 23.342], [6.65, 5.498, 23.051], [8.4, 4.385, 23.345], [6.683, 3.738, 19.125], [4.793, 1.55, 20.987], [8.51, 6.777, 20.98], [1.402, 8.262, 24.812], [4.901, 9.632, 23.339], [4.992, 4.072, 21.187], [8.284, 0.131, 19.553], [1.402, 5.821, 24.869], [1.362, 9.358, 21.037], [6.644, 2.971, 22.864], [8.409, 4.389, 17.418], [9.503, 8.976, 19.052], [1.398, 4.119, 21.177], [10.219, 0.113, 13.86], [3.279, 9.058, 16.339], [9.949, 4.888, 12.931], [4.901, 5.324, 17.438], [7.193, 2.942, 17.439], [2.781, 6.675, 15.056], [8.692, 6.852, 16.791], [1.568, 8.68, 13.755], [10.162, 1.036, 19.349], [8.025, 1.236, 17.54], [8.95, 6.257, 12.117], [0.891, 3.353, 15.844], [6.771, 10.159, 15.597], [4.94, 9.567, 15.386], [7.32, 5.365, 15.188], [5.473, 7.808, 15.559], [1.443, 1.585, 21.007], [5.034, 2.808, 14.477], [5.905, 6.29, 14.591], [0.086, 2.814, 13.974], [9.912, 8.18, 17.238], [6.521, 1.186, 19.399], [4.943, 0.073, 19.31], [3.182, 4.225, 19.299]]}, "structure_after_r2SCAN": {"cell_angstrom": [10.5, 10.5, 30.0], "elements": "O O Si O Si Si Si O O O O Si O O O O O O O Si O Si O Si O Si Si O O Si O Si O O O O O Si O O Si O Si Si O O Si O O O O Si Si O O O Si O Si O O O O O O O O Si O Si Si O Hf O O Hf O Hf O O Hf O Hf O O O O O Hf Hf O O Hf O O O O Hf O O Hf O O O O O O O Hf Hf O O O O Hf O Hf O Hf Hf O O Hf Hf Hf O O Hf O O Hf O Hf O O O O Hf O Hf O O O O O O O O Nb O Ga O O O O O O Nb O Nb O O O Nb Ga O Nb O Nb O", "tags": "01110001101101101001010101101101101111000100010111111011000110001001110122111111122221211221121121211211112212212122222112221121222221112211212111111111111111111111111111", "positions_angstrom": [[1.367, 3.552, 9.157], [8.741, 1.766, 12.354], [6.972, 4.694, 9.689], [2.043, 2.273, 11.298], [2.68, 0.043, 7.362], [1.785, 3.06, 7.661], [7.221, 2.867, 6.046], [4.61, 9.357, 13.452], [9.005, 10.028, 11.028], [1.906, 1.447, 7.594], [7.574, 7.875, 10.723], [1.444, 7.335, 14.422], [5.672, 4.278, 8.749], [1.053, 10.194, 11.631], [6.327, 9.997, 11.551], [3.459, 10.0, 8.708], [3.686, 3.002, 13.06], [0.466, 3.497, 6.736], [2.461, 7.602, 8.688], [9.57, 1.632, 13.741], [6.526, 1.433, 5.645], [2.681, 8.523, 17.579], [8.234, 2.994, 7.398], [7.554, 9.469, 10.652], [9.153, 5.465, 6.668], [7.336, 6.69, 11.778], [8.094, 0.484, 16.033], [6.089, 9.77, 6.879], [4.585, 1.158, 14.838], [4.746, 9.751, 11.872], [8.081, 5.749, 8.986], [10.47, 10.391, 10.47], [0.802, 6.212, 13.428], [5.876, 3.805, 6.259], [10.463, 1.468, 10.016], [0.517, 7.686, 15.741], [6.49, 5.56, 10.971], [0.806, 2.796, 10.468], [10.291, 7.312, 7.981], [7.688, 7.738, 7.456], [4.943, 3.433, 7.569], [1.19, 9.173, 17.878], [8.811, 6.591, 7.789], [9.366, 3.856, 6.516], [3.839, 0.305, 6.214], [4.018, 8.658, 10.86], [5.399, 0.698, 6.611], [0.04, 3.958, 11.369], [8.27, 4.112, 13.031], [6.477, 7.135, 13.026], [2.762, 3.462, 15.517], [8.587, 5.434, 16.005], [7.632, 2.946, 12.1], [5.242, 8.067, 8.669], [7.528, 3.346, 10.509], [9.887, 4.914, 15.167], [3.756, 8.474, 9.24], [8.5, 3.417, 5.126], [6.584, 8.789, 8.046], [4.063, 0.698, 11.649], [4.748, 6.923, 20.475], [1.533, 9.385, 7.065], [3.312, 3.668, 7.359], [7.314, 9.8, 9.095], [6.094, 2.961, 16.014], [0.505, 9.265, 9.458], [5.182, 1.82, 7.801], [1.188, 10.202, 13.215], [8.573, 1.633, 15.01], [3.045, 1.7, 12.403], [1.046, 8.33, 8.244], [2.268, 0.837, 13.556], [8.416, 9.757, 23.225], [4.918, 0.693, 24.752], [6.633, 9.367, 19.188], [1.461, 0.312, 19.34], [9.17, 9.774, 16.349], [5.139, 5.318, 19.215], [8.42, 9.466, 21.12], [4.863, 9.453, 21.066], [10.201, 2.748, 20.681], [10.164, 5.625, 22.943], [1.412, 4.506, 23.229], [3.166, 0.369, 22.94], [3.164, 5.616, 22.934], [10.181, 6.683, 18.843], [10.166, 0.374, 22.932], [4.707, 4.932, 14.668], [1.377, 5.358, 19.126], [6.666, 7.092, 24.325], [1.414, 0.691, 24.753], [0.617, 2.039, 16.781], [3.351, 5.323, 16.202], [1.412, 3.133, 24.703], [6.294, 2.58, 12.928], [10.235, 4.113, 19.224], [4.911, 3.135, 24.707], [8.526, 5.385, 19.371], [3.164, 3.091, 22.747], [5.025, 0.112, 17.464], [6.578, 2.741, 20.749], [8.413, 5.945, 24.759], [1.375, 4.867, 17.097], [2.697, 6.935, 17.907], [1.536, 6.95, 20.535], [3.159, 1.33, 19.071], [10.165, 8.348, 22.746], [6.665, 8.346, 22.742], [6.691, 8.012, 20.594], [10.166, 7.095, 24.331], [4.915, 5.943, 24.748], [3.367, 9.2, 18.975], [10.166, 3.098, 22.745], [8.365, 4.238, 21.057], [3.166, 7.09, 24.322], [3.165, 8.342, 22.738], [10.167, 1.841, 24.327], [6.667, 0.374, 22.935], [6.666, 1.839, 24.33], [3.161, 2.876, 20.625], [8.389, 1.706, 20.904], [8.416, 0.691, 24.753], [1.415, 9.756, 23.224], [3.166, 1.84, 24.331], [10.144, 8.034, 20.56], [6.828, 6.495, 19.186], [8.415, 8.387, 24.698], [3.192, 8.095, 20.713], [4.914, 8.384, 24.696], [8.417, 3.133, 24.7], [4.915, 4.502, 23.228], [6.666, 5.621, 22.937], [8.416, 4.508, 23.23], [6.691, 3.868, 19.012], [4.804, 1.682, 20.879], [8.548, 6.904, 20.863], [1.418, 8.385, 24.697], [4.917, 9.756, 23.224], [5.008, 4.21, 21.079], [8.292, 0.26, 19.444], [1.417, 5.944, 24.754], [1.373, 9.502, 20.925], [6.66, 3.094, 22.749], [8.442, 4.465, 17.329], [9.46, 9.082, 18.927], [1.427, 4.241, 21.074], [10.28, 0.185, 13.843], [3.263, 9.198, 16.264], [9.957, 4.936, 12.891], [4.94, 5.434, 17.329], [7.217, 3.031, 17.356], [2.802, 6.754, 14.996], [8.696, 6.922, 16.723], [1.607, 8.736, 13.675], [10.175, 1.151, 19.259], [8.043, 1.308, 17.449], [8.924, 6.306, 12.139], [0.917, 3.417, 15.792], [6.787, 10.256, 15.494], [4.95, 9.668, 15.318], [7.325, 5.454, 15.107], [5.464, 7.9, 15.532], [1.47, 1.714, 20.884], [5.089, 2.871, 14.384], [5.891, 6.384, 14.56], [0.133, 2.881, 13.93], [9.913, 8.267, 17.137], [6.531, 1.324, 19.292], [4.944, 0.217, 19.218], [3.207, 4.365, 19.19]]}, "run_times": ["melt and quench of 2 cells with the learned potential PET-MAD, 64 runs (170 atoms): 2,083 to 6,668 s each on 4 vCPUs (AMD EPYC, Intel Xeon).", "r²SCAN relaxation, 128 runs (170 atoms): 102 to 1,479 s each on 16 vCPUs (AMD EPYC, Intel Xeon).", "HSE06 single point, 4 runs (170 atoms): 487 to 857 s each on 16 vCPUs (AMD EPYC, Intel Xeon)."]}